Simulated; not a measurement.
{"formula": "RbAg3ZrSe4", "space_group": "P-43m", "property": "orbital make-up of the electronic states", "method": {"name": "r²SCAN+rVV10, with Löwdin's projections of the states", "program": "our DFT code", "known_error": "In our tests on 61 crystals, our DFT code and VASP agreed within 0.05 eV on a centre and 1 point on a share nine times in ten, but another choice of orbitals often changes a share by 10 to 60% of itself, and typically moves a centre by 0.1 eV, or by 0.3 for an early metal's d and 0.7 for a metal's p."}, "notes": ["Our DFT code projects the states on free atoms' orbitals, made orthogonal by Löwdin's method, and our own script averages over energy, so counts and shares are approximate.", "A shell's centre is the mean energy of the middle 80% of its filled states, over all its element's atoms, and its marks are the means around their 10% and 90% points. Its count includes its share of the bonds, so a formally empty shell has one too.", "Energies are from the valence-band top, and states are counted down to −12 eV, or −17 for Rb 4p, Zr 4d and Se 4p. A shell may have gaps between its marks, so its centre is a mean and needn't be a level. Weight in a distant band can pull a mark far out, and the centre too.", "The shares of the highest filled and the lowest empty state are means over any states that are degenerate with them. Those within 0.3 eV can differ, since a flatter band nearby can outweigh that state.", "These states are calculated without spin–orbit coupling, which would split Rb 4p and Se 4p.", "The remaining notes are on the crystal's structure and ground state.", "r²SCAN+rVV10 puts Cu's and Ag's filled d levels too high, so such a compound's gap is typically 0.6 to 1.1 eV too narrow, and can close."], "caution": "Some of these results are doubtful; see the notes after them.", "structure": {"cell": {"a": 6.521}, "sites": [["Rb", "1a", 0, 0, 0], ["Ag", "3c", 0, 0.5, 0.5], ["Zr", "1b", 0.5, 0.5, 0.5], ["Se", "4e", 0.2769, 0.2769, 0.2769]], "relaxed_in": "r²SCAN+rVV10", "starting_structure": "a calculated one from the Open Quantum Materials Database"}, "values": {"filled_shells": {"Rb 4p": {"electrons_per_atom": 6.0, "centre_eV": -10.53, "lower_mark_eV": -10.8, "upper_mark_eV": -10.5}, "Ag 4d": {"electrons_per_atom": 9.8, "centre_eV": -3.29, "lower_mark_eV": -4.2, "upper_mark_eV": -1.7}, "Zr 4d": {"electrons_per_atom": 2.9, "centre_eV": null, "lower_mark_eV": null, "upper_mark_eV": -1.4}, "Se 4p": {"electrons_per_atom": 4.8, "centre_eV": -2.33, "lower_mark_eV": -4.2, "upper_mark_eV": -0.5}}, "shares_within_0.3_eV_of_the_valence_band_top_percent": {"Se 4p": 73, "Ag 4d": 24, "the rest": 3}, "shares_within_0.3_eV_of_the_conduction_band_bottom_percent": {"Se 4p": 5, "Zr 4d": 3, "Ag 4d": 1, "the rest": 90}, "shares_of_the_highest_filled_state_percent": {"Se 4p": 74, "Ag 4d": 25, "the rest": 2}, "shares_of_the_lowest_empty_state_percent": {"Se 4p": 3, "the rest": 97}}, "ground_state": {"method": "r²SCAN+rVV10", "program": "our DFT code", "energy_above_hull_meV_per_atom": 103, "magnetic_order": "none"}, "notes_on_the_results": {"notes": ["Part of Zr 4d lies far down, among the s bands, which pull its lower mark down to −7.9 eV, and can pull its centre too, which comes out at −2.54 eV, so neither is given as a value.", "The highest energy at which Rb 4p holds most of the states is −10.46 eV, and the next band begins 6.00 eV above that.", "The rest of the states lies in shells that aren't named, such as most elements' outer s, or in no orbital, as between the atoms. At the conduction-band bottom it is so large that the named shells are a poor description. Most metals' empty p shells aren't projected on, so their neighbours' counts and shares take in part of that weight."]}, "run_times": {"this_property": ["Our DFT code, r²SCAN+rVV10 single point with density of states (9 atoms, 4×4×4 k-mesh, 9×9×9 k-mesh for the density of states): 8 s on 16 vCPUs (AMD EPYC)."]}}